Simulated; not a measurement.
{"formula": "LaRh3B2", "space_group": "P6/mmm", "property": "thermal expansion", "method": {"name": "the quasi-harmonic approximation to first order (Grüneisen's relation), by finite displacements in r²SCAN", "program": "The DFT code for the forces and stresses, with our own scripts for the phonons and their sums", "known_error": "In our test of r²SCAN on 24 metals, mostly elements, the mean coefficient near 300 K was typically 10% from the measured one, and nine in ten were within 27%, while along an axis r²SCAN and PBEsol differed by up to 7 × 10⁻⁶/K in seven metals, and by 17 in a layered one."}, "notes": ["The phonons are frozen waves at 3 special wavevectors, in supercells of up to 24 atoms, with the crystal pulled and pushed by up to 0.8%.", "The modes and the stiffness are kept as at 0 K, so above 300 K a real crystal's coefficient usually rises further than these do.", "The full quasi-harmonic approximation, which lets the crystal soften as it swells, is no surer than the first order. Here the full approximation takes each frequency as a straight line in the strain. In our test on seven cubic crystals, a fifth to a third of its rise over the first-order value came from that simplification.", "In our test, a finer set of wavevectors typically moved the Grüneisen parameter of a group of modes by under 0.1, but by up to 0.4, and its mean frequency by up to 6%.", "The listed modes are at the volume of 0 K, and their Grüneisen parameters are for pressure from all sides. A single mode's is less sure than a group's, above all at a low frequency.", "In a metal the axes are much less sure than their mean.", "Left out are defects, melting and other changes of phase, and any anharmonicity beyond the modes' shift with strain.", "A mean coefficient is over the directions, and at one temperature unless a range is named. The bulk moduli are Reuss's bound. Those at 0 and 300 K are the static lattice's at those temperatures' volumes, so they have only the softening that comes from swelling. The modes are grouped by frequency, and their Grüneisen parameters are weighted by heat capacity. Those, the thermal pressures and any compliances are at the volume of 0 K with zero-point motion, and the mean coefficient is the thermal pressure over three times the modulus there.", "Wavevectors q are in the reciprocal axes of the conventional cell."], "caution": "Some of these results are doubtful; see the notes after them.", "values": {"mean_linear_expansion_at_300_K_1e-6_per_K": 10.7, "expansion_by_axis_at_300_K_1e-6_per_K": {"a": 3.9, "b": 3.9, "c": 24}, "thermal_pressure_by_axis_at_300_K_MPa_per_K": {"a": 5.8, "b": 5.8, "c": 7.4}, "compliances_at_0_K_per_TPa": {"S11 + S12": 3.81, "S13": -2.45, "S33": 7.08}, "mean_linear_expansion_by_temperature_1e-6_per_K": {"100 K": 6.4, "200 K": 9.4, "300 K": 10.7, "400 K": 11.2, "500 K": 11.6, "700 K": 11.8, "1000 K": null, "1300 K": null}, "mean_linear_expansion_from_300_to_1000_K_1e-6_per_K": null, "fully_quasi_harmonic_expansion_at_300_K_1e-6_per_K": 11.6, "mean_gruneisen_parameter_at_300_K": 2.43, "mean_frequency_by_third_of_the_modes_cm-1": {"lowest": 92, "middle": 186, "highest": 421}, "gruneisen_parameter_by_third_of_the_modes": {"lowest": 2.9, "middle": 1.9, "highest": 2.7}, "part_of_mean_expansion_by_third_of_the_modes_1e-6_per_K": {"lowest": 4.7, "middle": 2.8, "highest": 3.1}, "thermal_pressure_at_300_K_MPa_per_K": 6.5, "zero_point_swelling_percent_of_volume": 0.59, "volume_at_300_K_Å3_per_atom": 13.8, "density_at_300_K_g_per_cm3": 9.41, "static_bulk_modulus_GPa": 208, "bulk_modulus_at_0_K_GPa": 204, "bulk_modulus_at_300_K_GPa": 199, "heat_capacity_at_constant_pressure_at_300_K_J_per_K_mol_atoms": 22.7, "specific_heat_at_300_K_J_per_g_K": 0.291, "electrons_part_of_heat_capacity_J_per_K_mol_atoms": 0.3, "calculated_wavevectors": [{"at": "M", "percent_of_zone": 25.0, "modes_as_cm-1_and_gruneisen_parameter": [[75, 2.5], [94, 1.9], [94, 1.6], [96, 4.8], [97, 2.2], [115, 2.5], [122, 2.2], [157, 2.0], [167, 1.5], [194, 1.23], [217, 1.65], [256, 1.77], [278, 4.32], [371, 2.77], [409, 2.5], [445, 3.19], [467, 1.89], [491, 2.67]]}, {"at": "q = (1/2, 0, 1/4)", "percent_of_zone": 50.0, "modes_as_cm-1_and_gruneisen_parameter": [[56, 2.8], [77, 4.9], [80, 2.9], [94, 2.7], [102, 2.5], [119, 2.1], [121, 0.2], [162, 1.7], [177, 1.74], [191, 2.13], [212, 2.05], [239, 1.81], [332, 2.69], [341, 3.29], [376, 2.96], [420, 2.19], [522, 2.32], [533, 2.3]]}, {"at": "L", "percent_of_zone": 25.0, "modes_as_cm-1_and_gruneisen_parameter": [[50, 6.8], [70, 4.8], [103, 2.9], [116, 2.5], [128, 2.8], [147, 0.9], [150, 2.5], [165, 1.4], [179, 1.6], [188, 1.98], [199, 2.19], [233, 1.74], [365, 2.52], [377, 2.39], [382, 2.3], [402, 2.01], [508, 2.62], [563, 2.25]]}]}, "measured": ["Measured: volume 13.63 Å³/atom (diffraction)."], "structure": {"cell": {"a": 5.496, "c": 3.128}, "sites": [["La", "1a", 0, 0, 0], ["Rh", "3g", 0.5, 0, 0.5], ["B", "2c", "1/3", "2/3", 0]], "relaxed_in": "r²SCAN", "starting_structure": "a measured one from the Crystallography Open Database"}, "ground_state": {"method": "r²SCAN", "program": "dft", "energy_above_hull_meV_per_atom": 20, "magnetic_order": "none"}, "notes_on_the_results": {"notes": ["The wavevectors were chosen by the learned potentials PET-MAD and PET-OMat, which give 16.2 and 11.9 × 10⁻⁶/K for the mean coefficient at 300 K, on structures that the potentials relaxed and DFT didn't. In our tests such a set typically missed a denser one's mean coefficient by 1%, and one time in ten by 4%, and an axis by three times as much.", "By 1000 K its length along an axis has changed by over 1.7%, beyond which this first-order theory isn't trusted. At face value, and if the crystal stays solid, its mean coefficients in 10⁻⁶/K are 12.0 at 1000 K, 12.1 at 1300 K and an average of 11.7 from 300 to 1000 K, none of which is counted as a result.", "No mode at these wavevectors has a negative Grüneisen parameter.", "In DFT the crystal has no imaginary mode at the wavevectors that were calculated for these numbers, near the volume that zero-point motion gives it. The electrons are smeared by 0.25 eV, which can hide an instability that comes from states near the Fermi level. The crystal is stable throughout the zone in the learned potentials PET-MAD and PET-OMat, on structures that the potentials relaxed and DFT didn't.", "A separate calculation of its harmonic spectrum, by frozen waves, found no imaginary mode at its own wavevectors."]}, "run_times": {"this_property": ["The learned potential PET-MAD, relaxation, and quasi-harmonic phonons in supercells (6-atom unit cell): 90 s on 4 vCPUs (AMD EPYC).", "The learned potential PET-OMat, relaxation, and quasi-harmonic phonons in supercells (6-atom unit cell): 62 s on 4 vCPUs (AMD EPYC).", "r²SCAN single point, 10 runs (6 atoms, 1,296 k-points): 11 to 15 s each on 4 vCPUs (Intel Xeon), summing to 2.2 min.", "r²SCAN single point, 40 runs: from 11 s (12 atoms, 162 k-points) to 43 s (24 atoms, 96 k-points) on 16 vCPUs (Intel Xeon), summing to 16 min.", "Together these used 4.6 vCPU-hours."]}}